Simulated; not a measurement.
{"property": "core-level binding energies and their shifts (XPS)", "surface": "dried amorphous SiO₂, with strained, exposed Si and 1.4 free OH per nm²", "species": "AlEt3 (triethylaluminium), after a reaction on the surface. It is split into C4H10Al (bonded to the surface's O) and C2H5 (bonded to the surface's Si). Within the adsorbate 1 Al–C bond opened. Within the slab 1 Si–O bond opened.", "structure_from": "r²SCAN+rVV10 in our DFT code relaxed it, after a search with a learned potential. That search was for the whole adsorbate and met this product on the way, so other products may lie lower, and the barrier to it wasn't calculated. In that functional it lies at -4.01 eV from the clean slab and the free adsorbate.", "series": ["Core levels of the products of the adsorption of compounds of Al on dried amorphous SiO₂, with strained, exposed Si and 1.4 free OH per nm², changing the ligands", "Core levels of the products of the adsorption of AlEt3 on amorphous SiO₂, changing how the surface is ended"], "slab": "The slab was cut from a glass that the learned potential PET-MAD-S 1.6 quenched from the melt, and that r²SCAN+rVV10 relaxed to zero stress. Its lower part is held, and the cut bonds there are capped with H or OH. That potential chose which silanols to condense, and annealed the top, and r²SCAN+rVV10 then chose among several forms. Here its cell has 58 O, 29 Si, 23 H, Al and 6 C in all, on 1.45 nm², which makes 0.69 of the added species per nm². This is one patch of 1.5 nm² of one glass, whose sites differ from each other and from other patches'. It has strained small rings, and hollows about 5 Å deep. Its two silanols are a vicinal pair, with no hydrogen bond. One top Si is strongly flattened, and may be unusually reactive. The clean face is metastable, as a rearranged form of a slab of 95 atoms lies about 2.4 eV lower in r²SCAN+rVV10.", "definition": "A binding energy is the energy that takes one electron out of that atom's core shell, with the other electrons relaxed and the nuclei held, as in the main line of an X-ray photoelectron spectrum (XPS). It counts from the clean face's vacuum level, with the substrate's own lines held where they are on the clean face, as spectra are aligned in practice. A measured spectrum counts from the sample's Fermi level, and so lies several eV lower, so it's the distances between the lines here, the substrate's included, that compare with one. A shift is this line less the other, so that a positive one is a higher binding energy. Its initial-state part is the change in the depth of the shell's Kohn–Sham level without a hole, and its final-state part is the rest, which is negative where the hole is better screened. Satellites, multiplets and vibrations are left out.", "method": "Plane-wave PAW DFT in VASP 6.6.1, in r²SCAN, HSE06 and PBEsol, all on that one structure, with a cutoff of 450 eV, real-space projectors, Gaussian smearing of 0.05 eV, the Γ point, and the Coulomb kernel cut off across the vacuum. The PAW files are O, Si_GW, H, Al_GW and C. Each energy is the difference of two self-consistent total energies, with and without the hole (ΔSCF). The hole is spherical and has no spin, and the rest of the core is frozen. The runs have no spin. The electron leaves the slab. Our own classical correction turns the thin slab, with a hole in every cell, into a thick solid with one hole. It treats the hole as a charge in a layered dielectric (after Komsa and Pasquarello, Phys. Rev. Lett. 110, 095505, 2013), whose permittivity is the slab's own answer to a field in r²SCAN. With a hole the bands' fillings are held, with few or no empty bands, so VASP's warnings of too few bands and of their order are expected. The energy is minimised until a step gains under 3 meV, or for at most 16 steps (twice, if those still gain over 30), in PBEsol from the ground state's orbitals, and then in each other functional from the last one's. That aims at the state which grows out of the ground state, though where the hole pulls an empty level down, electrons can drift into it. Charges are Bader's, from critic2, and count the hole's own. They're only a rough guide to a shift, since a hole makes its atom's basin swell, and the border between two atoms of one element moves easily. So a species' gain of Bader electrons overstates what the hole draws from the slab, most of all where its atom is bonded to the surface. A bond here is a distance within about 0.4 Å of the sum of two covalent radii. For H that is 0.3 Å, so a line's fragment may be named without an H that bridges to the surface.", "scale": "The calculation gives only differences, so each functional is made to match one measured line of each element, which no shift depends on: Al 2p3/2 at 72.7 eV from the Fermi level in aluminium (as given by Preobrajenski et al., 2021), with HSE06 made to match r²SCAN on AlCl3 gas instead; C 1s at 290.84 eV in CH4 gas (as given by Wang and Chong, 2025); Si 2p3/2 at 107.1 eV in SiH4 gas (our estimate from the 107.3 eV that Ozaki et al., 2016 give for Si 2p, which we take for the doublet's centre); O 1s at 539.9 eV in H2O gas (as given by Ozaki et al., 2016). ", "known_errors": "Our lab check was on OH, water and small molecules on oxides, half of them on TiO₂. r²SCAN missed 14 measured shifts between two lines of one element in one sample by 0.30 eV on average, or 11% of their mean size (HSE06 by 0.31 eV and PBEsol by 0.29 eV), and by 1.1 at most, and had the right sign in 14 of the 14 of 0.2 eV or more. It missed 4 distances between lines of unlike elements by 0.34 eV on average, or 0.16% (HSE06 by 0.26 eV and PBEsol by 0.53 eV), and by 0.5 at most. That met our own marks. It had no case like this one, with such a species on this sort of substrate, so these values' errors may be larger. The scale of Al is set in a metallic crystal, and carries over to other materials less well. On such scales r²SCAN's binding energies of gases were off from measurements by -0.1 to +0.1 eV for Sn, -1.2 to -0.3 eV for Ti, -1.1 to -0.3 eV for Cr, +0.3 to +0.4 eV for Fe and +0.2 to +0.9 eV for Co (at most 0.3%), and no other element was tested. A distance between such a line and another element's has that error too, and shifts between like compounds should be surer. On the molecules by which we chose the PAW files, r²SCAN's shifts differed on average from those of all-electron PySCF, whose whole core relaxes, by 0.15 eV for Al (6%; 6 molecules; 0.09 eV in the final-state part alone), 0.05 eV for C (1%; 10 molecules; 0.03 eV in the final-state part alone), 0.18 eV for Si (7%; 6 molecules; 0.11 eV in the final-state part alone) and 0.03 eV for O (2%; 8 molecules; 0.05 eV in the final-state part alone). In tests on a few insulators and semiconductors, a line moved by 0.03 eV on average and 0.16 at most with the holes twice as far apart, at the same coverage (21 holes, in PBEsol); by 0.03 eV on average and 0.10 at most with a thicker slab (9 holes, in PBEsol); by 0.01 eV on average and 0.08 at most with a finer k-mesh (15 holes, in PBEsol); by 0.03 eV on average and 0.13 at most with a cutoff of 600 eV and exact projectors (9 holes, in r²SCAN). Between our thin slabs of one compound, the distance of the substrate's own lines from each other varies by up to about 0.4 eV (0.7 in SrTiO₃). No shift of a surface species from a free molecule was checked against measurements, and such a one also has the error of the face's vacuum level. The lines are for this coverage, and include the field of the species in the other cells. In three PBEsol tests outside metals, a quarter of the coverage moved a line by 0.14 to 0.37 eV, or 14 to 27% of the species' change to the vacuum level. A line also depends on its structure: bonds 0.02 Å shorter moved one molecule's Hf 4f by 0.22 eV.", "substrate": {"about": "Its own lines are of a hole on one atom near the clean slab's middle, which is only 5 Å under its outermost atoms, moved by their initial-state shifts to the mean of that element's atoms there.", "binding_energy_eV": {"Si 2p3/2": {"r²SCAN": 108.81, "HSE06": 108.85, "PBEsol": 108.57}, "O 1s": {"r²SCAN": 538.17, "HSE06": 538.16, "PBEsol": 538.18}}, "standard_deviation_of_those_atoms'_levels_in_r²SCAN_eV": {"Si": 0.18, "O": 0.16}, "electronic_permittivity_in_the_slab's_middle_in_r²SCAN": 2.3, "change_of_the_vacuum_level_from_the_clean_face's_in_r²SCAN_eV": -0.32}, "lines": [{"line": "Al 2p3/2", "atom": "Al1", "which_is": "Al in C4H10Al, bonded to 2 C, and to O of the surface", "atoms_like_it_with_itself": 1, "bond_lengths_ang": {"C": [1.95, 1.96], "surface O": [1.71]}, "height_over_the_clean_face's_outermost_heavy_atom_ang": 0.6, "binding_energy_eV": {"r²SCAN": 79.38, "HSE06": 79.38, "PBEsol": 79.28}, "shifts": [{"from": "free AlEt3's Al bonded to 3 C", "eV": {"r²SCAN": 0.48, "HSE06": 0.5, "PBEsol": 0.41}, "initial-state_part_in_r²SCAN_eV": 1.01, "final-state_part_in_r²SCAN_eV": -0.53}], "in_r²SCAN": {"bader_charge_without_and_with_the_hole_e": [2.28, 2.37], "species'_gain_of_bader_electrons_with_the_hole": 0.2, "correction_for_the_hole's_images_already_included_eV": 2.41}}, {"line": "C 1s", "atom": "C2", "which_is": "C in C2H5, bonded to 2 H and C, and to Si of the surface", "atoms_like_it_with_itself": 1, "bond_lengths_ang": {"H": [1.1, 1.1], "C": [1.53], "surface Si": [1.84]}, "height_over_the_clean_face's_outermost_heavy_atom_ang": 0.1, "binding_energy_eV": {"r²SCAN": 290.27, "HSE06": 290.34, "PBEsol": 290.33}, "shifts": [{"from": "free AlEt3's C bonded to 2 H, C and Al", "eV": {"r²SCAN": 0.91, "HSE06": 0.95, "PBEsol": 0.85}, "initial-state_part_in_r²SCAN_eV": 1.49, "final-state_part_in_r²SCAN_eV": -0.58}], "in_r²SCAN": {"bader_charge_without_and_with_the_hole_e": [-0.69, -1.38], "species'_gain_of_bader_electrons_with_the_hole": 0.21, "correction_for_the_hole's_images_already_included_eV": 2.32}}, {"line": "C 1s", "atom": "C3", "which_is": "C in C4H10Al, bonded to 2 H, C and Al", "atoms_like_it_with_itself": 2, "bond_lengths_ang": {"H": [1.1, 1.1], "C": [1.54], "Al": [1.95]}, "height_over_the_clean_face's_outermost_heavy_atom_ang": 0.5, "binding_energy_eV": {"r²SCAN": 289.16, "HSE06": 289.21, "PBEsol": 289.25}, "shifts": [{"from": "free AlEt3's C bonded to 2 H, C and Al", "eV": {"r²SCAN": -0.2, "HSE06": -0.18, "PBEsol": -0.23}, "initial-state_part_in_r²SCAN_eV": 0.56, "final-state_part_in_r²SCAN_eV": -0.76}], "in_r²SCAN": {"bader_charge_without_and_with_the_hole_e": [-0.62, -1.35], "species'_gain_of_bader_electrons_with_the_hole": 0.08, "correction_for_the_hole's_images_already_included_eV": 2.4}}, {"line": "C 1s", "atom": "C4", "which_is": "C in C2H5, bonded to 3 H and C", "atoms_like_it_with_itself": 1, "bond_lengths_ang": {"H": [1.09, 1.09, 1.09], "C": [1.53]}, "height_over_the_clean_face's_outermost_heavy_atom_ang": -0.1, "binding_energy_eV": {"r²SCAN": 290.63, "HSE06": 290.66, "PBEsol": 290.59}, "shifts": [{"from": "free AlEt3's C bonded to 3 H and C", "eV": {"r²SCAN": 0.28, "HSE06": 0.31, "PBEsol": 0.22}, "initial-state_part_in_r²SCAN_eV": 1.04, "final-state_part_in_r²SCAN_eV": -0.76}], "in_r²SCAN": {"bader_charge_without_and_with_the_hole_e": [0.06, -1.08], "species'_gain_of_bader_electrons_with_the_hole": 0.11, "correction_for_the_hole's_images_already_included_eV": 2.31}}, {"line": "C 1s", "atom": "C5", "which_is": "C in C4H10Al, bonded to 3 H and C", "atoms_like_it_with_itself": 2, "bond_lengths_ang": {"H": [1.09, 1.09, 1.09], "C": [1.54]}, "height_over_the_clean_face's_outermost_heavy_atom_ang": 1.7, "binding_energy_eV": {"r²SCAN": 290.09, "HSE06": 290.11, "PBEsol": 290.08}, "shifts": [{"from": "free AlEt3's C bonded to 3 H and C", "eV": {"r²SCAN": -0.26, "HSE06": -0.24, "PBEsol": -0.29}, "initial-state_part_in_r²SCAN_eV": 0.41, "final-state_part_in_r²SCAN_eV": -0.67}], "in_r²SCAN": {"bader_charge_without_and_with_the_hole_e": [0.0, -1.09], "species'_gain_of_bader_electrons_with_the_hole": 0.07, "range_of_the_like_atoms'_initial-state_shifts_from_this_one_eV": [0.0, 0.26], "correction_for_the_hole's_images_already_included_eV": 2.49}}, {"line": "Si 2p3/2", "atom": "Si6", "which_is": "surface Si bonded to 3 O, and to C of the species", "atoms_like_it_with_itself": 1, "bond_lengths_ang": {"O": [1.62, 1.63, 1.65], "species C": [1.84]}, "height_over_the_clean_face's_outermost_heavy_atom_ang": -1.4, "binding_energy_eV": {"r²SCAN": 108.18, "HSE06": 108.23, "PBEsol": 107.99}, "shifts": [{"from": "the substrate's own line", "eV": {"r²SCAN": -0.63, "HSE06": -0.62, "PBEsol": -0.58}, "initial-state_part_in_r²SCAN_eV": -0.48, "final-state_part_in_r²SCAN_eV": -0.15}], "in_r²SCAN": {"bader_charge_without_and_with_the_hole_e": [3.12, 3.0], "correction_for_the_hole's_images_already_included_eV": 2.23}}, {"line": "O 1s", "atom": "O7", "which_is": "surface O bonded to Si, and to Al of the species", "atoms_like_it_with_itself": 1, "bond_lengths_ang": {"Si": [1.59], "species Al": [1.71]}, "height_over_the_clean_face's_outermost_heavy_atom_ang": -0.9, "binding_energy_eV": {"r²SCAN": 536.9, "HSE06": 536.85, "PBEsol": 536.92}, "shifts": [{"from": "the substrate's own line", "eV": {"r²SCAN": -1.27, "HSE06": -1.31, "PBEsol": -1.26}, "initial-state_part_in_r²SCAN_eV": -1.01, "final-state_part_in_r²SCAN_eV": -0.26}], "in_r²SCAN": {"bader_charge_without_and_with_the_hole_e": [-1.62, -0.9], "correction_for_the_hole's_images_already_included_eV": 2.28}}], "agreement_of_the_functionals": {"shifts_whose_sign_they_agree_on": 7, "shifts_whose_sign_they_disagree_on": 0, "their_mean_span": "0.07 eV, or 12% of the shifts' mean size"}, "clean_face's_top_atoms'_binding_energies_in_r²SCAN_eV": ["O bonded to H and Si, 0.3 Å deep: 538.64", "Si bonded to 4 O, 1.1 Å deep: 109.34", "O bonded to 2 Si, 1.6 Å deep: 537.91"], "structure": {"about": "In Å, with z along the outward normal. The atoms with lines are numbered, and the rest of the species and the slab's nearest atoms follow.", "cell_ang": [[12.048, 0.0, 0.0], [-0.184, 12.041, 0.0], [0.0, 0.0, 24.0]], "atoms": ["Al1 0.00 0.00 0.00", "C2 3.16 2.48 -0.43", "C3 1.47 -1.27 -0.09", "C4 4.65 2.21 -0.65", "C5 1.57 -2.23 1.11", "Si6 2.17 2.33 -1.98", "O7 -0.93 0.23 -1.42", "C 0.42 2.01 2.15", "C -0.57 0.97 1.60", "H 0.06 2.48 3.06", "H 1.39 1.56 2.39", "H 0.61 2.81 1.42", "H -1.53 1.45 1.40", "H -0.77 0.23 2.39", "H 4.82 1.18 -1.00", "H 5.08 2.88 -1.40", "H 5.22 2.34 0.27", "H 2.76 1.78 0.32", "H 3.00 3.47 0.00", "H 1.62 -1.68 2.06", "H 0.70 -2.89 1.16", "H 2.46 -2.86 1.06", "H 1.39 -1.84 -1.03", "H 2.42 -0.72 -0.19", "Si -2.09 1.16 -1.98", "O 2.70 3.40 -3.07", "O 0.62 2.77 -1.69", "O 2.33 0.80 -2.57", "H 3.97 -6.49 -0.87", "O -3.52 0.51 -1.51", "O -2.09 1.07 -3.65", "O -1.88 2.72 -1.43", "O 4.04 -3.03 -1.17", "O -0.77 -4.34 -0.86", "O 6.71 0.90 -3.21", "O 6.38 -1.22 -1.59", "O 5.83 3.29 -4.25", "O 1.79 -4.77 -1.42", "Si 2.40 3.81 -4.60", "Si 3.35 0.03 -3.59", "O 4.20 -1.17 -2.93", "O 0.02 -0.40 -4.33", "H -1.20 -3.61 -1.32", "Si -0.67 3.76 -1.86", "O 4.33 1.16 -4.17", "Si 3.38 -4.48 -1.63", "O 4.22 -5.57 -0.77", "Si 5.84 1.65 -4.34"]}, "run_times": ["the ground state of a slab in VASP, in PBEsol and then r²SCAN and then HSE06, with its answer to a field (117 atoms): 948 s on 16 vCPUs (AMD EPYC).", "a core hole of a slab in VASP, in PBEsol and then r²SCAN and then HSE06, 7 runs (117 atoms): 444 to 692 s each on 16 vCPUs (AMD EPYC, Intel Xeon)."]}